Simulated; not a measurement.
{"material": "PdAs₂ on 4H-SiC(000-1)", "family": "contacts to silicon carbide", "design": {"semiconductor": "4H-SiC", "face": "(000-1)", "contact": "PdAs2"}, "name": "PdAs₂ on 4H-SiC(000-1)", "semiconductor": "4H-SiC", "semiconductor_face": "(000-1)", "contact": "PdAs2", "contact_structure": "relaxed from COD 9012346", "contact_space_group": "Pa-3", "spin": "none, so any magnetic order is left out", "terminating_element": null, "segregated_element": null, "method": "Periodic cells of alternating semiconductor and contact, each with two interfaces and its own orientation of the contact, which takes the strain. The learned potential PET-MAD chose each cell's endings and arrangement. Our DFT code then relaxed all but the semiconductor's middle in r²SCAN (PAW, 480 eV). A barrier joins r²SCAN's Fermi level to the bulk's HSE06 band edges through the electrostatic potential in that middle, with spin–orbit coupling in the valence edge. It is the named face's, and the interface energy is the mean of that face's and the opposite one's. The interface energy is against the bulk semiconductor and the strained contact, whose strain energy is the learned potential's, at the chemical potentials given, which are in the middle of any range that is left free, and against the pure element for any added atoms. That with no reservoir has each cell at the potentials that favour it least, of those that the two crystals allow. A relaxation has settled once its forces are under 0.12 eV/Å and the next step promises under 0.03 eV, or once they are under 0.35 eV/Å and two steps have gained under 0.03 eV.", "check_against_measurements": {"summary": "This method failed its comparison with measurements on such contacts. Against 8 published barriers of cleanly laid or reacted contacts on bare 6H-SiC, it was 0.39 eV off (root mean square), and 0.18 eV too high on average. Seven more, on oxygen-covered 3C-SiC, were 0.71 eV too low. Over all 15, the difference between two contacts was 0.51 eV off, which is worse than the 0.41 eV of predicting none, and had the right sign in only 12 of 23 pairs that differ by 0.2 eV or more. Most compounds, and interface energies, are unchecked. The calculated gaps are 0.11 to 0.14 eV under the measured ones in Hara's thesis (Kyoto University). So these values are this method's, and aren't known to be a real contact's.", "properties": {}}, "notes": ["on this polar face the barrier is rough, as the potential's slope in the semiconductor's middle is followed in a straight line to the face", "arsenic's chemical potential is against its layers as r²SCAN relaxed them, which lie much further apart than in grey arsenic", "every interface is clean and at 0 K; the search lets the outer 3 to 4 Å of each crystal mix, which for a reactive metal can take up most or all of the contact, as that may be only 11 Å thick", "the search is short and can miss the lowest arrangement, and the barriers have no image lowering or band bending", "the k-mesh is shifted to leave out the zone's centre, so states at a band's very edge aren't sampled; a negative barrier means that the Fermi level lies in the band, and its size is rough", "VASP supplied the band edges' small steps from the k-mesh to the true extrema, and the spin–orbit shift", "the search could add or remove outer atoms, so the element that meets the contact needn't be the one that usually ends this face"], "electron_barrier_eV": 1.51, "hole_barrier_eV": 1.62, "hse06_band_gap_eV": 3.14, "interface_energy_J_per_m2": 1.6, "interface_energy_with_no_reservoir_J_per_m2": 2.11, "values_are": "means over the cells", "cells_without_a_result": 0, "barrier_standard_error_eV": 0.19, "barrier_standard_error_is": "from the 0.27 eV by which such a contact's cells usually scatter", "chemical_potentials_against_the_elements_eV": {"Si": -0.36, "C": -0.36, "Pd": -0.52, "As": -0.26}, "cells": [{"contact_face": "(111)", "contact_strains_percent": [-4.5, -4.5], "area_angstrom2": 57.4, "formula": "C56As29Pd17Si63", "electron_barrier_eV": 1.51, "hole_barrier_eV": 1.63, "interface_energy_J_per_m2": 1.6, "rough_electron_barrier_at_the_opposite_face_eV": 0.96, "k_mesh": [4, 4, 1], "largest_force_eV_per_angstrom": 0.067, "relaxation_settled": true, "thickest_mixed_layer_angstrom": 0.0, "contact_atoms": 46, "contact_atoms_over_3.6_angstrom_from_the_semiconductors": 32, "structure_from_the_learned_potential": {"lattice_angstrom": [[-7.689, -2.664, 0.0], [-1.538, -7.991, 0.0], [4.614, 4.869, 36.848]], "species": ["Pd", "Pd", "Pd", "Pd", "As", "As", "As", "As", "As", "Pd", "As", "Si", "Si", "Si", "Si", "Si", "Si", "Si", "C", "C", "C", "C", "C", "C", "C", "Si", "Si", "Si", "Si", "Si", "Si", "Si", "C", "C", "C", "C", "C", "C", "C", "Si", "Si", "Si", "Si", "Si", "Si", "Si", "C", "C", "C", "C", "C", "C", "C", "Si", "Si", "Si", "Si", "Si", "Si", "Si", "C", "C", "C", "C", "C", "C", "C", "Si", "Si", "Si", "Si", "Si", "Si", "Si", "C", "C", "C", "C", "C", "C", "C", "Si", "Si", "Si", "Si", "Si", "Si", "Si", "C", "C", "C", "C", "C", "C", "C", "Si", "Si", "Si", "Si", "Si", "Si", "Si", "C", "C", "C", "C", "C", "C", "C", "Si", "Si", "Si", "Si", "Si", "Si", "Si", "C", "C", "C", "C", "C", "C", "C", "Si", "Si", "Si", "Si", "Si", "Si", "Si", "Pd", "Pd", "Pd", "Pd", "As", "As", "As", "As", "As", "As", "Pd", "Pd", "Pd", "Pd", "As", "As", "As", "As", "As", "As", "As", "As", "As", "Pd", "Pd", "Pd", "Pd", "As", "As", "As", "As", "As", "As", "As", "As"], "cartesian_positions_angstrom": [[-1.494, -3.884, -14.128], [-7.683, -4.158, -14.701], [-3.881, -2.627, -14.726], [-4.57, -6.625, -14.434], [-6.074, -5.293, -12.868], [-7.707, -8.071, -12.712], [-2.79, -5.635, -12.835], [-5.029, -8.422, -12.79], [-1.464, -1.872, -12.712], [-8.895, -10.265, -12.701], [-4.997, -3.152, -12.62], [-9.201, -10.614, -10.413], [-4.646, -7.999, -10.413], [-1.52, -2.604, -10.392], [-3.074, -5.336, -10.433], [-7.695, -7.978, -10.362], [-6.145, -5.34, -10.398], [-4.624, -2.696, -10.319], [-1.552, -4.404, -9.814], [-7.662, -4.414, -9.784], [-3.089, -7.11, -9.802], [-6.156, -7.097, -9.774], [-3.083, -1.779, -9.775], [-4.606, -4.474, -9.758], [-7.676, -9.75, -9.724], [-3.08, -7.104, -7.884], [-1.544, -4.426, -7.882], [-7.678, -4.431, -7.871], [-6.151, -7.1, -7.864], [-3.077, -1.772, -7.859], [-4.61, -4.453, -7.854], [-7.688, -9.761, -7.843], [-1.546, -6.206, -7.269], [-1.533, -0.886, -7.267], [-7.692, -6.21, -7.267], [-3.077, -3.549, -7.258], [-4.613, -6.222, -7.251], [-6.148, -8.872, -7.248], [-6.144, -3.552, -7.25], [-3.075, -3.549, -5.349], [-1.535, -0.886, -5.354], [-1.542, -6.211, -5.354], [-7.691, -6.213, -5.355], [-6.15, -3.551, -5.346], [-6.149, -8.875, -5.345], [-4.613, -6.217, -5.347], [-1.538, -4.437, -4.728], [-7.689, -4.44, -4.727], [-7.69, -9.764, -4.728], [-6.153, -7.1, -4.725], [-4.612, -4.439, -4.725], [-3.073, -1.773, -4.727], [-3.075, -7.103, -4.727], [-1.538, -4.44, -2.832], [-7.69, -4.44, -2.832], [-7.69, -9.767, -2.832], [-6.152, -7.103, -2.832], [-4.614, -4.44, -2.832], [-3.076, -1.776, -2.832], [-3.076, -7.103, -2.832], [-7.69, -7.991, -2.209], [-6.152, -5.327, -2.209], [-4.614, -2.664, -2.209], [-4.614, -7.991, -2.209], [-3.076, -5.327, -2.209], [-1.538, -2.664, -2.209], [0.0, 0.0, -2.209], [-7.69, -7.991, -0.315], [-6.152, -5.327, -0.315], [-4.614, -2.664, -0.315], [-4.614, -7.991, -0.315], [-3.076, -5.327, -0.315], [-1.538, -2.664, -0.315], [0.0, 0.0, -0.315], [-1.538, -4.44, 0.315], [-7.69, -4.44, 0.315], [-7.69, -9.767, 0.315], [-6.152, -7.103, 0.315], [-4.614, -4.44, 0.315], [-3.076, -1.776, 0.315], [-3.076, -7.103, 0.315], [-1.538, -4.44, 2.203], [-7.69, -4.44, 2.203], [-7.69, -9.767, 2.203], [-6.152, -7.103, 2.203], [-4.614, -4.44, 2.203], [-3.076, -1.776, 2.203], [-3.076, -7.103, 2.203], [-3.076, -3.552, 2.826], [-1.538, -0.888, 2.826], [-1.538, -6.215, 2.826], [-7.69, -6.215, 2.826], [-6.152, -3.552, 2.826], [-6.152, -8.879, 2.826], [-4.614, -6.215, 2.826], [-3.08, -3.558, 4.718], [-1.528, -0.888, 4.726], [-1.541, -6.209, 4.718], [-7.695, -6.206, 4.726], [-6.156, -3.561, 4.726], [-6.152, -8.88, 4.702], [-4.605, -6.217, 4.719], [-1.544, -4.431, 5.375], [-7.69, -4.44, 5.406], [-7.696, -9.77, 5.319], [-6.15, -7.098, 5.317], [-4.618, -4.45, 5.376], [-3.072, -1.781, 5.318], [-3.064, -7.104, 5.377], [-7.697, -9.765, 7.184], [-3.077, -1.786, 7.184], [-6.147, -7.103, 7.183], [-4.633, -4.449, 7.277], [-1.534, -4.422, 7.278], [-3.061, -7.119, 7.279], [-7.69, -4.443, 7.333], [-4.628, -8.005, 7.794], [-4.618, -2.649, 7.795], [-7.673, -7.999, 7.796], [-3.076, -5.33, 7.896], [-1.574, -2.652, 7.94], [-6.147, -5.367, 7.939], [-9.198, -10.636, 7.94], [-4.819, -2.376, 9.636], [-4.762, -8.312, 9.637], [-7.337, -7.964, 9.639], [-3.072, -5.324, 9.758], [-1.866, -2.328, 9.83], [-6.275, -5.784, 9.83], [-7.235, -2.549, 9.83], [-4.394, -6.619, 11.166], [-3.533, -3.532, 11.169], [-1.295, -5.835, 11.17], [-7.688, -4.443, 11.219], [-8.089, -6.552, 12.657], [-5.664, -3.725, 12.658], [-3.173, -8.378, 12.658], [-2.584, -3.391, 13.537], [-1.648, -6.734, 13.533], [-5.002, -5.869, 13.526], [-6.9, -6.689, 14.931], [-2.345, -1.339, 14.94], [-6.137, -2.638, 14.936], [-3.078, -5.333, 15.01], [-7.691, -4.444, 15.526], [-6.155, -8.881, 14.144], [-4.596, -3.956, 16.402], [-3.522, -7.328, 16.387], [-1.121, -4.721, 16.376], [-3.117, -2.246, 17.165], [-8.06, -9.514, 17.162], [-5.739, -6.896, 17.17], [-7.687, -4.455, 17.969], [-2.306, -7.573, 18.584], [-5.388, -4.861, 18.635], [-1.526, -3.561, 18.604], [-6.151, -8.888, 18.598], [-3.091, -5.343, 19.19], [-7.626, -7.507, 20.033], [-4.97, -2.789, 20.205], [-4.178, -8.414, 20.044], [-6.161, -5.799, 20.885], [-1.934, -2.574, 20.938], [-8.819, -10.488, 20.836], [-3.145, -5.25, 21.64]]}, "structure_relaxed_in_r2scan": {"lattice_angstrom": [[-7.689, -2.664, 0.0], [-1.538, -7.991, 0.0], [4.583, 4.942, 36.85]], "species": ["Pd", "Pd", "Pd", "Pd", "As", "As", "As", "As", "As", "Pd", "As", "Si", "Si", "Si", "Si", "Si", "Si", "Si", "C", "C", "C", "C", "C", "C", "C", "Si", "Si", "Si", "Si", "Si", "Si", "Si", "C", "C", "C", "C", "C", "C", "C", "Si", "Si", "Si", "Si", "Si", "Si", "Si", "C", "C", "C", "C", "C", "C", "C", "Si", "Si", "Si", "Si", "Si", "Si", "Si", "C", "C", "C", "C", "C", "C", "C", "Si", "Si", "Si", "Si", "Si", "Si", "Si", "C", "C", "C", "C", "C", "C", "C", "Si", "Si", "Si", "Si", "Si", "Si", "Si", "C", "C", "C", "C", "C", "C", "C", "Si", "Si", "Si", "Si", "Si", "Si", "Si", "C", "C", "C", "C", "C", "C", "C", "Si", "Si", "Si", "Si", "Si", "Si", "Si", "C", "C", "C", "C", "C", "C", "C", "Si", "Si", "Si", "Si", "Si", "Si", "Si", "Pd", "Pd", "Pd", "Pd", "As", "As", "As", "As", "As", "As", "Pd", "Pd", "Pd", "Pd", "As", "As", "As", "As", "As", "As", "As", "As", "As", "Pd", "Pd", "Pd", "Pd", "As", "As", "As", "As", "As", "As", "As", "As"], "cartesian_positions_angstrom": [[-1.468, -3.852, -14.159], [-7.663, -4.174, -14.687], [-3.89, -2.639, -14.724], [-4.507, -6.633, -14.445], [-6.027, -5.327, -12.851], [-7.683, -8.034, -12.748], [-2.801, -5.593, -12.847], [-4.976, -8.398, -12.769], [-1.431, -1.873, -12.709], [-8.914, -10.196, -12.73], [-5.073, -3.11, -12.622], [-9.214, -10.625, -10.437], [-4.652, -8.0, -10.396], [-1.523, -2.612, -10.389], [-3.077, -5.34, -10.437], [-7.692, -7.984, -10.375], [-6.148, -5.342, -10.389], [-4.633, -2.694, -10.327], [-1.55, -4.417, -9.808], [-7.668, -4.42, -9.769], [-3.093, -7.114, -9.794], [-6.161, -7.099, -9.752], [-3.087, -1.782, -9.765], [-4.609, -4.47, -9.753], [-7.685, -9.755, -9.729], [-3.085, -7.108, -7.888], [-1.546, -4.43, -7.888], [-7.679, -4.433, -7.873], [-6.154, -7.102, -7.861], [-3.08, -1.777, -7.863], [-4.611, -4.455, -7.86], [-7.69, -9.763, -7.854], [-1.547, -6.21, -7.263], [-1.536, -0.889, -7.258], [-7.694, -6.213, -7.256], [-3.079, -3.553, -7.25], [-4.615, -6.223, -7.242], [-6.151, -8.877, -7.24], [-6.145, -3.552, -7.244], [-3.076, -3.552, -5.351], [-1.538, -0.888, -5.355], [-1.542, -6.213, -5.357], [-7.692, -6.215, -5.354], [-6.15, -3.553, -5.349], [-6.151, -8.878, -5.347], [-4.613, -6.219, -5.348], [-1.539, -4.439, -4.725], [-7.691, -4.44, -4.725], [-7.692, -9.766, -4.726], [-6.154, -7.102, -4.722], [-4.613, -4.441, -4.722], [-3.076, -1.776, -4.724], [-3.075, -7.105, -4.724], [-1.538, -4.44, -2.832], [-7.69, -4.44, -2.832], [-7.69, -9.767, -2.832], [-6.152, -7.103, -2.832], [-4.614, -4.44, -2.832], [-3.076, -1.776, -2.832], [-3.076, -7.103, -2.832], [-7.69, -7.991, -2.209], [-6.152, -5.327, -2.209], [-4.614, -2.664, -2.209], [-4.614, -7.991, -2.209], [-3.076, -5.327, -2.209], [-1.538, -2.664, -2.209], [0.0, 0.0, -2.209], [-7.69, -7.991, -0.315], [-6.152, -5.327, -0.315], [-4.614, -2.664, -0.315], [-4.614, -7.991, -0.315], [-3.076, -5.327, -0.315], [-1.538, -2.664, -0.315], [0.0, 0.0, -0.315], [-1.538, -4.44, 0.315], [-7.69, -4.44, 0.315], [-7.69, -9.767, 0.315], [-6.152, -7.103, 0.315], [-4.614, -4.44, 0.315], [-3.076, -1.776, 0.315], [-3.076, -7.103, 0.315], [-1.538, -4.44, 2.203], [-7.69, -4.44, 2.203], [-7.69, -9.767, 2.203], [-6.152, -7.103, 2.203], [-4.614, -4.44, 2.203], [-3.076, -1.776, 2.203], [-3.076, -7.103, 2.203], [-3.076, -3.552, 2.826], [-1.538, -0.888, 2.826], [-1.538, -6.215, 2.826], [-7.69, -6.215, 2.826], [-6.152, -3.552, 2.826], [-6.152, -8.879, 2.826], [-4.614, -6.215, 2.826], [-3.077, -3.561, 4.723], [-1.526, -0.886, 4.73], [-1.541, -6.21, 4.723], [-7.696, -6.21, 4.73], [-6.153, -3.564, 4.73], [-6.15, -8.881, 4.706], [-4.604, -6.217, 4.723], [-1.542, -4.436, 5.376], [-7.689, -4.442, 5.4], [-7.695, -9.771, 5.314], [-6.148, -7.099, 5.314], [-4.613, -4.451, 5.375], [-3.07, -1.782, 5.313], [-3.066, -7.102, 5.376], [-7.695, -9.765, 7.18], [-3.074, -1.789, 7.18], [-6.141, -7.102, 7.181], [-4.625, -4.448, 7.286], [-1.533, -4.429, 7.288], [-3.061, -7.117, 7.287], [-7.688, -4.443, 7.331], [-4.626, -8.014, 7.788], [-4.62, -2.644, 7.786], [-7.662, -7.999, 7.789], [-3.074, -5.331, 7.922], [-1.572, -2.655, 7.931], [-6.144, -5.368, 7.928], [-9.197, -10.636, 7.929], [-4.834, -2.401, 9.634], [-4.735, -8.32, 9.636], [-7.332, -7.952, 9.639], [-3.072, -5.331, 9.794], [-1.854, -2.358, 9.829], [-6.266, -5.746, 9.831], [-7.258, -2.566, 9.828], [-4.418, -6.636, 11.186], [-3.536, -3.522, 11.19], [-1.271, -5.85, 11.189], [-7.704, -4.448, 11.221], [-8.053, -6.569, 12.664], [-5.712, -3.669, 12.67], [-3.218, -8.409, 12.654], [-2.545, -3.428, 13.54], [-1.724, -6.752, 13.514], [-4.985, -5.794, 13.515], [-6.876, -6.681, 14.91], [-2.376, -1.359, 14.919], [-6.166, -2.619, 14.916], [-3.076, -5.326, 15.012], [-7.715, -4.451, 15.506], [-6.164, -8.872, 13.993], [-4.615, -3.957, 16.391], [-3.521, -7.338, 16.386], [-1.124, -4.705, 16.387], [-3.161, -2.233, 17.157], [-8.046, -9.496, 17.142], [-5.732, -6.913, 17.145], [-7.696, -4.435, 17.931], [-2.301, -7.563, 18.588], [-5.412, -4.872, 18.611], [-1.544, -3.528, 18.595], [-6.16, -8.891, 18.623], [-3.099, -5.339, 19.169], [-7.636, -7.49, 20.015], [-4.953, -2.806, 20.24], [-4.192, -8.398, 20.077], [-6.19, -5.774, 20.862], [-1.84, -2.54, 20.928], [-8.778, -10.437, 20.824], [-3.177, -5.221, 21.594]]}}, {"contact_face": "(111)", "contact_strains_percent": [-4.5, -4.5], "area_angstrom2": 57.4, "formula": "C63As30Pd17Si70", "electron_barrier_eV": 1.52, "hole_barrier_eV": 1.62, "interface_energy_J_per_m2": 1.6, "rough_electron_barrier_at_the_opposite_face_eV": 0.87, "k_mesh": [4, 4, 1], "largest_force_eV_per_angstrom": 0.052, "relaxation_settled": true, "thickest_mixed_layer_angstrom": 0.0, "contact_atoms": 47, "contact_atoms_over_3.6_angstrom_from_the_semiconductors": 33, "structure_from_the_learned_potential": {"lattice_angstrom": [[6.152, 5.327, 0.0], [-7.689, 2.664, 0.0], [2.886, 1.99, 39.732]], "species": ["As", "Pd", "Pd", "Pd", "Pd", "As", "As", "As", "Pd", "As", "As", "As", "Si", "Si", "Si", "Si", "Si", "Si", "Si", "C", "C", "C", "C", "C", "C", "C", "Si", "Si", "Si", "Si", "Si", "Si", "Si", "C", "C", "C", "C", "C", "C", "C", "Si", "Si", "Si", "Si", "Si", "Si", "Si", "C", "C", "C", "C", "C", "C", "C", "Si", "Si", "Si", "Si", "Si", "Si", "Si", "C", "C", "C", "C", "C", "C", "C", "Si", "Si", "Si", "Si", "Si", "Si", "Si", "C", "C", "C", "C", "C", "C", "C", "Si", "Si", "Si", "Si", "Si", "Si", "Si", "C", "C", "C", "C", "C", "C", "C", "Si", "Si", "Si", "Si", "Si", "Si", "Si", "C", "C", "C", "C", "C", "C", "C", "Si", "Si", "Si", "Si", "Si", "Si", "Si", "C", "C", "C", "C", "C", "C", "C", "Si", "Si", "Si", "Si", "Si", "Si", "Si", "C", "C", "C", "C", "C", "C", "C", "Si", "Si", "Si", "Si", "Si", "Si", "Si", "Pd", "Pd", "Pd", "Pd", "As", "As", "As", "As", "As", "As", "Pd", "Pd", "Pd", "Pd", "As", "As", "As", "As", "As", "As", "As", "As", "As", "Pd", "Pd", "Pd", "Pd", "As", "As", "As", "As", "As", "As", "As", "As"], "cartesian_positions_angstrom": [[-3.683, 1.822, -14.421], [-5.256, 3.58, -15.182], [-1.424, 2.291, -15.084], [1.658, 4.905, -14.956], [-2.03, 6.185, -14.828], [5.814, 5.306, -12.83], [-0.122, 5.102, -12.868], [-3.425, 5.193, -12.753], [1.696, 3.07, -12.694], [3.307, 5.082, -12.709], [-4.905, 3.114, -12.688], [-0.788, 2.674, -12.712], [6.122, 5.309, -10.423], [1.543, 2.695, -10.387], [-0.001, 5.323, -10.434], [-3.086, 5.325, -10.375], [-1.493, 2.664, -10.373], [-4.616, 2.68, -10.356], [3.084, 5.319, -10.349], [-1.536, 6.205, -9.8], [-6.175, 3.558, -9.804], [-1.537, 0.895, -9.769], [1.532, 6.222, -9.815], [3.084, 3.551, -9.72], [-3.056, 3.541, -9.794], [0.012, 3.572, -9.74], [-1.538, 6.214, -7.877], [-6.162, 3.556, -7.877], [-1.534, 0.891, -7.859], [3.079, 3.552, -7.84], [0.004, 3.563, -7.849], [-3.07, 3.549, -7.865], [1.535, 6.218, -7.875], [-0.003, 7.105, -7.274], [4.621, 4.442, -7.254], [-4.615, 4.431, -7.263], [0.0, 1.782, -7.255], [-1.541, 4.444, -7.256], [-3.078, 1.775, -7.264], [1.54, 4.449, -7.249], [0.001, 1.779, -5.347], [1.538, 4.446, -5.344], [-4.615, 4.437, -5.351], [4.617, 4.442, -5.348], [-3.077, 1.778, -5.35], [-1.539, 4.443, -5.348], [-0.001, 7.106, -5.356], [-6.152, 3.552, -4.728], [3.076, 3.552, -4.729], [-3.076, 3.553, -4.728], [-1.536, 6.218, -4.727], [-1.538, 0.89, -4.728], [0.0, 3.554, -4.726], [1.536, 6.221, -4.728], [-6.152, 3.552, -2.832], [3.076, 3.552, -2.832], [-3.076, 3.552, -2.832], [-1.538, 6.215, -2.832], [-1.538, 0.888, -2.832], [0.0, 3.552, -2.832], [1.538, 6.215, -2.832], [-4.614, 2.664, -2.209], [-3.076, 5.327, -2.209], [-1.538, 2.664, -2.209], [0.0, 5.327, -2.209], [0.0, 0.0, -2.209], [1.538, 2.664, -2.209], [3.076, 5.327, -2.209], [-4.614, 2.664, -0.315], [-3.076, 5.327, -0.315], [-1.538, 2.664, -0.315], [0.0, 5.327, -0.315], [0.0, 0.0, -0.315], [1.538, 2.664, -0.315], [3.076, 5.327, -0.315], [-6.152, 3.552, 0.315], [3.076, 3.552, 0.315], [-3.076, 3.552, 0.315], [-1.538, 6.215, 0.315], [-1.538, 0.888, 0.315], [0.0, 3.552, 0.315], [1.538, 6.215, 0.315], [-6.152, 3.552, 2.203], [3.076, 3.552, 2.203], [-3.076, 3.552, 2.203], [-1.538, 6.215, 2.203], [-1.538, 0.888, 2.203], [0.0, 3.552, 2.203], [1.538, 6.215, 2.203], [0.0, 1.776, 2.826], [1.538, 4.44, 2.826], [-4.614, 4.44, 2.826], [4.614, 4.44, 2.826], [-3.076, 1.776, 2.826], [-1.538, 4.44, 2.826], [0.0, 7.103, 2.826], [0.001, 1.774, 4.722], [1.538, 4.439, 4.723], [-4.611, 4.442, 4.72], [4.614, 4.44, 4.721], [-3.08, 1.777, 4.719], [-1.537, 4.435, 4.72], [-0.0, 7.102, 4.722], [-6.145, 3.553, 5.352], [3.078, 3.554, 5.357], [-3.076, 3.551, 5.357], [-1.539, 6.208, 5.35], [-1.545, 0.891, 5.349], [0.0, 3.547, 5.358], [1.537, 6.214, 5.357], [-1.551, 0.895, 7.232], [-1.541, 6.201, 7.234], [-6.14, 3.555, 7.237], [3.078, 3.554, 7.245], [1.536, 6.209, 7.245], [0.003, 3.548, 7.246], [-3.077, 3.549, 7.246], [-0.006, 0.001, 7.798], [0.003, 5.316, 7.873], [1.549, 2.672, 7.878], [3.069, 5.326, 7.885], [-4.605, 2.654, 7.883], [-3.084, 5.318, 7.885], [-1.541, 2.67, 7.886], [6.139, 5.328, 9.652], [0.002, 5.31, 9.77], [1.563, 2.671, 9.778], [-4.614, 2.648, 9.787], [3.068, 5.333, 9.789], [-3.076, 5.324, 9.791], [-1.542, 2.665, 9.791], [-6.171, 3.535, 10.291], [-1.538, 6.232, 10.302], [-1.529, 0.887, 10.347], [0.004, 3.529, 10.428], [1.523, 6.206, 10.448], [3.106, 3.565, 10.47], [-3.085, 3.547, 10.478], [-6.558, 3.569, 12.114], [-1.272, 6.511, 12.131], [-1.4, 0.63, 12.217], [0.183, 3.112, 12.28], [1.116, 6.197, 12.332], [3.412, 3.894, 12.359], [-3.146, 3.577, 12.404], [-1.544, 2.409, 13.778], [-2.555, 5.466, 13.704], [-5.071, 2.867, 13.719], [1.555, 4.292, 13.723], [-0.855, 6.901, 15.085], [1.938, 2.214, 15.157], [-3.448, 2.16, 15.426], [-0.79, 0.719, 15.846], [1.929, 5.311, 16.003], [-3.556, 5.359, 16.047], [-3.11, 3.375, 17.513], [0.701, 2.029, 17.375], [3.828, 4.707, 17.446], [-0.065, 5.992, 17.363], [-5.452, 2.905, 18.018], [-0.858, 3.764, 16.45], [-2.67, 1.367, 18.878], [-1.961, 6.667, 18.852], [2.239, 3.385, 18.833], [-2.687, 4.535, 19.666], [-0.458, 1.835, 19.618], [0.734, 5.087, 19.594], [-5.429, 2.923, 20.447], [-1.569, 7.835, 21.075], [2.252, 6.466, 21.06], [-0.797, 3.803, 21.085], [-4.652, 5.135, 21.077], [3.811, 4.71, 21.691], [-1.132, 5.832, 22.469], [1.091, 3.074, 22.53], [-2.358, 2.483, 22.535], [0.414, 0.918, 23.428], [1.075, 6.308, 23.312], [-3.922, 4.149, 23.314], [3.783, 4.693, 24.123]]}, "structure_relaxed_in_r2scan": {"lattice_angstrom": [[6.152, 5.327, 0.0], [-7.689, 2.664, 0.0], [2.689, 1.912, 39.614]], "species": ["As", "Pd", "Pd", "Pd", "Pd", "As", "As", "As", "Pd", "As", "As", "As", "Si", "Si", "Si", "Si", "Si", "Si", "Si", "C", "C", "C", "C", "C", "C", "C", "Si", "Si", "Si", "Si", "Si", "Si", "Si", "C", "C", "C", "C", "C", "C", "C", "Si", "Si", "Si", "Si", "Si", "Si", "Si", "C", "C", "C", "C", "C", "C", "C", "Si", "Si", "Si", "Si", "Si", "Si", "Si", "C", "C", "C", "C", "C", "C", "C", "Si", "Si", "Si", "Si", "Si", "Si", "Si", "C", "C", "C", "C", "C", "C", "C", "Si", "Si", "Si", "Si", "Si", "Si", "Si", "C", "C", "C", "C", "C", "C", "C", "Si", "Si", "Si", "Si", "Si", "Si", "Si", "C", "C", "C", "C", "C", "C", "C", "Si", "Si", "Si", "Si", "Si", "Si", "Si", "C", "C", "C", "C", "C", "C", "C", "Si", "Si", "Si", "Si", "Si", "Si", "Si", "C", "C", "C", "C", "C", "C", "C", "Si", "Si", "Si", "Si", "Si", "Si", "Si", "Pd", "Pd", "Pd", "Pd", "As", "As", "As", "As", "As", "As", "Pd", "Pd", "Pd", "Pd", "As", "As", "As", "As", "As", "As", "As", "As", "As", "Pd", "Pd", "Pd", "Pd", "As", "As", "As", "As", "As", "As", "As", "As"], "cartesian_positions_angstrom": [[-3.502, 1.976, -14.395], [-5.054, 3.706, -15.064], [-1.222, 2.402, -15.027], [1.908, 5.03, -14.867], [-1.926, 6.325, -14.701], [5.713, 5.576, -12.811], [0.013, 5.578, -12.954], [-3.394, 5.23, -12.759], [1.758, 2.61, -12.723], [3.311, 4.842, -12.687], [-5.129, 2.576, -12.708], [-0.719, 2.718, -12.645], [6.102, 5.329, -10.407], [1.544, 2.67, -10.416], [-0.008, 5.339, -10.456], [-3.1, 5.329, -10.398], [-1.507, 2.671, -10.367], [-4.637, 2.66, -10.372], [3.065, 5.292, -10.341], [-1.551, 6.213, -9.802], [-6.182, 3.546, -9.776], [-1.562, 0.897, -9.752], [1.528, 6.209, -9.784], [3.072, 3.536, -9.709], [-3.081, 3.542, -9.805], [0.009, 3.579, -9.754], [-1.546, 6.214, -7.89], [-6.17, 3.55, -7.879], [-1.55, 0.891, -7.861], [3.069, 3.544, -7.848], [0.0, 3.567, -7.87], [-3.084, 3.545, -7.882], [1.528, 6.211, -7.874], [-0.011, 7.1, -7.258], [4.612, 4.44, -7.247], [-4.622, 4.427, -7.251], [-0.01, 1.783, -7.253], [-1.55, 4.44, -7.258], [-3.088, 1.776, -7.249], [1.535, 4.443, -7.237], [-0.004, 1.778, -5.354], [1.534, 4.442, -5.347], [-4.618, 4.433, -5.353], [4.613, 4.44, -5.352], [-3.082, 1.776, -5.352], [-1.545, 4.44, -5.356], [-0.006, 7.101, -5.357], [-6.157, 3.55, -4.725], [3.074, 3.549, -4.725], [-3.08, 3.55, -4.724], [-1.541, 6.214, -4.724], [-1.542, 0.889, -4.725], [-0.006, 3.553, -4.724], [1.533, 6.217, -4.722], [-6.152, 3.552, -2.832], [3.076, 3.552, -2.832], [-3.076, 3.552, -2.832], [-1.538, 6.215, -2.832], [-1.538, 0.888, -2.832], [0.0, 3.552, -2.832], [1.538, 6.215, -2.832], [-4.614, 2.664, -2.209], [-3.076, 5.327, -2.209], [-1.538, 2.664, -2.209], [0.0, 5.327, -2.209], [0.0, 0.0, -2.209], [1.538, 2.664, -2.209], [3.076, 5.327, -2.209], [-4.614, 2.664, -0.315], [-3.076, 5.327, -0.315], [-1.538, 2.664, -0.315], [0.0, 5.327, -0.315], [0.0, 0.0, -0.315], [1.538, 2.664, -0.315], [3.076, 5.327, -0.315], [-6.152, 3.552, 0.315], [3.076, 3.552, 0.315], [-3.076, 3.552, 0.315], [-1.538, 6.215, 0.315], [-1.538, 0.888, 0.315], [0.0, 3.552, 0.315], [1.538, 6.215, 0.315], [-6.152, 3.552, 2.203], [3.076, 3.552, 2.203], [-3.076, 3.552, 2.203], [-1.538, 6.215, 2.203], [-1.538, 0.888, 2.203], [0.0, 3.552, 2.203], [1.538, 6.215, 2.203], [0.0, 1.776, 2.826], [1.538, 4.44, 2.826], [-4.614, 4.44, 2.826], [4.614, 4.44, 2.826], [-3.076, 1.776, 2.826], [-1.538, 4.44, 2.826], [0.0, 7.103, 2.826], [0.002, 1.773, 4.725], [1.539, 4.437, 4.726], [-4.61, 4.44, 4.723], [4.615, 4.438, 4.725], [-3.078, 1.776, 4.722], [-1.536, 4.434, 4.723], [0.001, 7.101, 4.726], [-6.144, 3.553, 5.35], [3.079, 3.552, 5.354], [-3.074, 3.55, 5.354], [-1.538, 6.206, 5.349], [-1.544, 0.89, 5.347], [0.002, 3.545, 5.355], [1.538, 6.213, 5.355], [-1.548, 0.893, 7.237], [-1.539, 6.2, 7.241], [-6.137, 3.553, 7.241], [3.08, 3.552, 7.249], [1.541, 6.208, 7.25], [0.005, 3.545, 7.25], [-3.074, 3.548, 7.25], [-0.003, 0.0, 7.797], [0.007, 5.312, 7.867], [1.551, 2.67, 7.873], [3.074, 5.324, 7.881], [-4.601, 2.653, 7.877], [-3.084, 5.318, 7.881], [-1.538, 2.667, 7.883], [6.149, 5.326, 9.654], [0.011, 5.306, 9.77], [1.565, 2.668, 9.779], [-4.608, 2.646, 9.787], [3.073, 5.329, 9.793], [-3.076, 5.33, 9.795], [-1.537, 2.661, 9.795], [-6.161, 3.531, 10.287], [-1.528, 6.232, 10.29], [-1.518, 0.881, 10.349], [0.008, 3.518, 10.43], [1.528, 6.208, 10.434], [3.105, 3.568, 10.474], [-3.078, 3.554, 10.47], [-6.505, 3.554, 12.119], [-1.249, 6.46, 12.123], [-1.408, 0.634, 12.228], [0.19, 3.073, 12.285], [1.121, 6.195, 12.329], [3.374, 3.905, 12.389], [-3.145, 3.615, 12.383], [-1.554, 2.441, 13.792], [-2.586, 5.499, 13.715], [-4.999, 2.854, 13.7], [1.489, 4.289, 13.748], [-0.826, 6.881, 15.078], [1.905, 2.216, 15.153], [-3.438, 2.168, 15.483], [-0.788, 0.699, 15.807], [1.936, 5.32, 15.992], [-3.609, 5.382, 16.02], [-3.112, 3.422, 17.505], [0.669, 2.059, 17.338], [3.828, 4.723, 17.431], [-0.088, 6.015, 17.349], [-5.48, 2.942, 17.99], [-0.862, 3.795, 16.348], [-2.681, 1.396, 18.861], [-1.967, 6.708, 18.847], [2.227, 3.406, 18.813], [-2.68, 4.569, 19.649], [-0.481, 1.884, 19.604], [0.714, 5.1, 19.576], [-5.414, 2.948, 20.414], [-1.557, 7.883, 21.058], [2.239, 6.488, 21.06], [-0.82, 3.835, 21.084], [-4.641, 5.156, 21.056], [3.816, 4.73, 21.658], [-1.103, 5.883, 22.467], [1.091, 3.115, 22.469], [-2.41, 2.536, 22.552], [0.436, 0.968, 23.35], [1.095, 6.369, 23.322], [-3.957, 4.219, 23.332], [3.789, 4.743, 24.086]]}}], "notes_on_the_results": {"notes": ["the search could add or remove atoms at the chemical potentials given, as if from a reservoir, and the interface energy includes what that gained; had the two crystals been their only source, with pure elements left over, the same cells would give 2.11 J/m², or less if those elements reacted in turn"]}, "run_times": ["structure search with the learned potential PET-MAD, 2 runs (165 to 180 atoms): 765 to 1,153 s each on 16 vCPUs (AMD EPYC, Intel Xeon).", "r²SCAN relaxation in our DFT code, 2 runs (165 to 180 atoms): 374 to 530 s each on 16 vCPUs (Intel Xeon).", "r²SCAN single point in our DFT code (165 atoms): 1,181 s on 16 vCPUs (Intel Xeon).", "r²SCAN single point in our DFT code (180 atoms): 361 s on 16 vCPUs (Intel Xeon)."]}